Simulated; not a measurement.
{"formula": "BaCa(CO3)2", "space_group": "P2_1/m", "property": "Seebeck coefficient against doping and temperature", "of": {"carriers": "electrons"}, "method": {"name": "Boltzmann equation at a constant relaxation time, on HSE06's bands with spin–orbit coupling, as our own script fitted them to its levels and r²SCAN's", "program": "The DFT code and BoltzTraP2 26.3.1"}, "notes": ["BoltzTraP2 interpolated the bands from 164 k-points that symmetry leaves distinct, and misses further points near the edges by about 1 meV.", "Each mass is that of one parabolic band with as many electrons and the same conductivity or Seebeck coefficient.", "The values without an axis are for grains of all orientations side by side. In so low a symmetry the axes are the conductivity's principal ones, which are found anew at each doping and temperature.", "While one sign of carrier conducts, the coefficient depends on how the relaxation time changes with energy, and not on its length. The second set of values has scattering in proportion to the density of states, which in doped crystals missed measurements by more, nearly always falling short, and sometimes had the wrong sign.", "The highest power factor is sought among the dopings of 10¹⁷ to 10²¹ per cm³ that give the coefficient the carriers' own sign, and leave the Fermi level within 0.5 eV of the gap.", "Doping only moves the Fermi level in the static crystal's bands, which is crude at 10²¹ per cm³. Phonon drag and polarons are left out, and whether the crystal can be so doped or so heated isn't calculated.", "The remaining notes are on the crystal's structure and ground state.", "The gap in r²SCAN is typically 20 to 30% too narrow, by our tests."], "caution": "Some of these results are doubtful; see the notes after them.", "structure": {"cell": {"a": 6.541, "b": 5.249, "c": 8.094, "beta": 106.21}, "sites": [["Ba", "2e", 0.2102, 0.25, 0.3518], ["Ca", "2e", 0.3038, 0.25, 0.8767], ["C", "2e", 0.7478, 0.25, 0.399], ["C", "2e", 0.7531, 0.25, 0.8854], ["O", "2e", 0.64, 0.25, 0.5085], ["O", "2e", 0.9374, 0.25, 0.8638], ["O", "4f", 0.1923, 0.5382, 0.6538], ["O", "4f", 0.3475, 0.5394, 0.1064]], "relaxed_in": "r²SCAN", "starting_structure": "a measured one from the Crystallography Open Database"}, "values": {"net_doping_per_cm3": [1e+18, 1e+19, 1e+20, 1e+21], "seebeck_coefficient_microvolt_per_K": {"300 K": [-629, -431, -238, -77], "600 K": [-709, -511, -314, -127], "900 K": [-752, -553, -355, -163]}, "seebeck_coefficient_with_scattering_by_density_of_states_microvolt_per_K": {"300 K": [-565, -369, -185, -48], "600 K": [-659, -461, -266, -88], "900 K": [-706, -508, -310, -121]}, "seebeck_coefficient_by_axis_microvolt_per_K": {"best conducting": {"300 K": [-636, -439, -247, -84], "600 K": [-720, -522, -324, -137], "900 K": [-761, -562, -365, -171]}, "second": {"300 K": [-620, -422, -229, -65], "600 K": [-694, -496, -299, -111], "900 K": [-738, -539, -342, -151]}, "third": {"300 K": [-625, -427, -232, -73], "600 K": [-700, -502, -304, -118], "900 K": [-742, -544, -346, -154]}}, "conductivity_over_relaxation_time_1e18_per_ohm_m_s": {"300 K": [0.018, 0.18, 1.7, 15], "600 K": [0.015, 0.15, 1.5, 13], "900 K": [0.012, 0.12, 1.2, 11]}, "conductivity_over_relaxation_time_by_axis_1e18_per_ohm_m_s": {"best conducting": {"300 K": [0.027, 0.27, 2.6, 25], "600 K": [0.024, 0.24, 2.4, 22], "900 K": [0.021, 0.21, 2.1, 19]}, "second": {"300 K": [0.018, 0.18, 1.7, 13], "600 K": [0.014, 0.14, 1.3, 11], "900 K": [0.011, 0.11, 1.0, 8.8]}, "third": {"300 K": [0.0084, 0.084, 0.82, 6.4], "600 K": [0.0067, 0.067, 0.66, 5.5], "900 K": [0.0053, 0.053, 0.52, 4.5]}}, "fermi_level_above_the_conduction_band_bottom_eV": {"300 K": [-0.12, -0.06, 0.0, 0.11], "600 K": [-0.31, -0.19, -0.06, 0.09], "900 K": [-0.51, -0.33, -0.15, 0.06]}, "conductivity_mass_in_electron_masses": {"300 K": [1.6, 1.6, 1.6, 1.9], "600 K": [1.9, 1.9, 1.9, 2.2], "900 K": [2.3, 2.3, 2.3, 2.6]}, "seebeck_mass_in_electron_masses": {"300 K": [2.9, 2.9, 2.9, 2.7], "600 K": [2.7, 2.7, 2.6, 2.4], "900 K": [2.5, 2.5, 2.4, 2.3]}, "highest_power_factor_over_relaxation_time_1e10_W_per_m_K2_s": {"300 K": 12, "600 K": 23, "900 K": 29}, "doping_at_that_power_factor_per_cm3": {"300 K": 3e+20, "600 K": 6e+20, "900 K": 8e+20}, "seebeck_coefficient_at_that_power_factor_microvolt_per_K": {"300 K": -153, "600 K": -171, "900 K": -182}, "gap_of_these_bands_eV": 6.72}, "ground_state": {"method": "r²SCAN", "program": "dft", "energy_above_hull_meV_per_atom": 0, "magnetic_order": "none"}, "notes_on_the_results": {"notes": ["The bands are r²SCAN's, corrected by a fit to HSE06's own levels at 38 k-points. Near the edges the fit misses a point that is left out of it by about 6 meV, on average.", "The bands have a gap of 6.72 eV, against a gap of 5.40 eV in r²SCAN with spin–orbit coupling.", "Within 0.3 eV of their bottom, the conduction bands have minima at the zone-boundary point k = (0.5, 0, −0.5) (one valley) and at the zone-boundary point k = (0, 0, 0.5) (one valley, 0.01 eV higher). Here k is in the reciprocal axes of the conventional cell. Valleys with a barrier of under 15 meV between them count as one."], "on_the_method": {"known_error": "In our only tests with gaps over 1 eV in r²SCAN, on three oxides and TiCoSb, whose gaps reach 2.2 eV, it fell short of all 14 measured coefficients, typically by a third."}}, "run_times": {"this_property": ["r²SCAN+SOC single point with band energies, 5 runs (20 atoms, 36 k-points): from 11 s (bands at 8 k-points) to 43 s (bands at 71 k-points) on 16 vCPUs (AMD EPYC), summing to 2.2 min.", "Gaussian-process model of a hybrid's correction to the bands, 3 runs: 1 to 2 s each on 4 vCPUs (AMD EPYC), summing to 5 s.", "HSE06+SOC single point with band energies, 2 runs (20 atoms, 18 k-points, light settings): 2.6 min (bands at 12 k-points) and 3.1 min (bands at 18 k-points) on 16 vCPUs (AMD EPYC).", "BoltzTraP2, band interpolation and Boltzmann transport (20 atoms, 10 bands, 164 irreducible k-points): 4 s on 4 vCPUs (AMD EPYC).", "BoltzTraP2, band interpolation and search for valleys (20 atoms, 10 bands, 164 irreducible k-points): 2 s on 4 vCPUs (AMD EPYC).", "Together these used 2.1 vCPU-hours."]}}